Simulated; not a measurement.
{"formula": "Cs2TlAs", "space_group": "Amm2", "property": "spin–orbit splittings at the band edges", "method": {"name": "r²SCAN with spin–orbit coupling", "program": "dft", "known_error": "In our tests on 11 semiconductors with no atom heavier than tellurium, r²SCAN's split-off energies were typically 5% under the measured ones (in Carrier and Wei, arXiv:cond-mat/0403409), while its gaps are usually too narrow, and its spin splittings have had only one test against measurement (Sakano et al., arXiv:1205.3005)."}, "notes": ["The bands, and so the gap, were made self-consistent with spin–orbit coupling, with no atom moved.", "Coordinates of k are in the reciprocal axes of the conventional cell."], "caution": "The crystal's structure or ground state is in some doubt; see the notes after the results.", "values": {"r²SCAN_gap_without_the_coupling_eV": 0.46, "r²SCAN_gap_with_the_coupling_eV": 0.38, "valence_top_at": "near k = (0, 0.45, 0.02)", "conduction_bottom_at": "near k = (0, 0.53, 0)", "valence_spin_splitting_meV": 82, "conduction_spin_splitting_meV": 130}, "structure": {"cell": {"a": 4.412, "b": 5.622, "c": 13.786}, "sites": [["Cs", "2a", 0, 0, 0], ["Cs", "2b", 0.5, 0, 0.3015], ["Tl", "2a", 0, 0, 0.7016], ["As", "2b", 0.5, 0, 0.5784]], "relaxed_in": "r²SCAN+rVV10", "starting_structure": "a calculated one from the Alexandria database"}, "ground_state": {"method": "r²SCAN+rVV10", "program": "dft", "energy_above_hull_meV_per_atom": 40, "magnetic_order": "none"}, "notes_on_the_results": {"notes": ["Without the coupling, neither edge is a threefold level that lies clear of the other bands, so no split-off energy is given.", "Spins at the valence edge: the band's two branches lie 82 meV apart, with their spins along [1 0 0]. The edge is a valley away from the k-points at which time reversal makes them meet, so it has no linear coefficient. Of such points the band comes nearest to the edge at the zone-boundary point k = (0, 0.5, 0.5), 94 meV lower, near which its branches part by 2αk, with α of 0.34 eV Å along [1 0 0], 0.28 along [0 3 2], and next to nothing at right angles to both.", "Spins at the conduction edge: the band's two branches lie 131 meV apart, with their spins along [1 0 0]. The edge is a valley away from the k-points at which time reversal makes them meet, so it has no linear coefficient. Of such points the band comes nearest to the edge at the zone-boundary point k = (0, 0.5, 0.5), 96 meV higher, near which its branches part by 2αk, with α of 0.51 eV Å roughly along [0 3 2], 0.14 along [1 0 0], and next to nothing at right angles to both.", "The remaining notes are on the crystal's structure and ground state.", "The crystal lies 40 meV per atom above another structure of this formula, one built by analogy with a form of Na₂TlAs, in space group P2_1/m.", "In r²SCAN+rVV10, a gap as narrow as this crystal's is often half the real one, or less."]}, "run_times": {"this_property": ["r²SCAN single point, 2 runs (4 atoms): 5 s (48 k-points) and 11 s (240 k-points) on 4 vCPUs (Intel Xeon).", "r²SCAN single point with band energies, 2 runs (4 atoms, 144 k-points): 16 s (bands at 19 k-points) and 26 s (bands at 139 k-points) on 4 vCPUs (Intel Xeon).", "r²SCAN+SOC single point with band energies (4 atoms, 80 k-points, with a search for the band edges over many further k-points): 10 s on 16 vCPUs (AMD EPYC).", "Together these used 6.5 vCPU-minutes."]}}